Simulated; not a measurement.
{"defect": "interstitial H", "place": "0.4 Å into the monolayer MoS₂ from interface 2, monolayer MoS₂ over amorphous Al₂O₃", "stack": "amorphous Al₂O₃ on monolayer MoS₂", "series": ["interstitial H in a stack of amorphous Al₂O₃ on monolayer MoS₂, by its depth at interface 2, monolayer MoS₂ over amorphous Al₂O₃"], "model": "The clean cell has 210 atoms and is 12.7 × 11.0 Å in the plane. It repeats 6 Å of monolayer MoS₂ and 13 Å of amorphous Al₂O₃, with no vacuum. The periodic stack alternates unstrained monolayer MoS₂ with amorphous Al₂O₃, whose outermost O atoms are 11 Å apart, across van der Waals gaps. The oxide's faces have 2.9 hydroxyl groups per nm². The oxide was melted and quenched alone, between flat walls, on the learned potential NEP89, and then annealed on the learned potential PET-MAD, while a restraint kept the film from polarising along the normal. This one was chosen from 8 that r²SCAN+rVV10 relaxed, by their energies, gaps, built-in fields and odd coordinations. r²SCAN+rVV10 aged it by keeping whichever of 168 local disturbances lowered it, and relaxed its atoms and its period. It is one model of many possible local structures. The disorder of so small a cell leaves a built-in field of about 0.4 V/nm in the film, in HSE06, which shifts its levels with depth.", "method": "Plane-wave PAW DFT in our DFT code, with waves that fade out about a cutoff of 510 eV and end at 561, the one k-point (¼, ¼, ¼) and 0.01 eV of Gaussian smearing. The meta-GGA r²SCAN and the screened hybrid HSE06 each relaxed all the atoms, at a fixed lattice. In this stack r²SCAN has rVV10 and HSE06 has D3(BJ), and the others have no dispersion. In the model that corrects for periodic images, the sheet has its bulk crystal's permittivities over one layer's spacing, and a further 0.6 Å of vacuum, with smoothed edges, parts it from the insulator on each side. That width was fitted to the far atoms' potentials in 58 charged states of such stacks with glasses, and in five with h-BN. The learned potential PET-MAD, which knows no charge, relaxed 66 starts near this site and proposed 27 forms. Rough neutral single points, and then the relaxed states' orbitals, suggested which charges could be stable with the Fermi level between about -0.3 and 2.4 eV on HSE06's scale below. No charge past ±4 was tried, nor past ±2 in a cell that differs from the clean one only by an O atom or an added H. r²SCAN relaxed the likeliest forms, and some that were built by rule, with the charge +1, 0 or −1. In each charge that it held, it also relaxed any new form among the lowest two that another learned potential found from those forms and 32 or more distortions. That search had two rounds, whose starts and forms are counted together, repeats included. The second had more and other distortions, and handed up to twice as many forms to r²SCAN. HSE06 relaxed the lowest of them and further starts, with the charge +1, 0 or −1. Each charge's lowest state was then solved again, in every functional, with a free spin and a search for lower electronic states. A charge counts only if it stays at the defect. Its periodic images are removed by this study's own solution of Komsa and Pasquarello's model, with a Gaussian charge and a fitted dipole between layers of calculated permittivity, lined up at the far atoms. As a check, HSE06 relaxed each state again in a cell of twice the area, without that search. A layer's band edges are calculated apart, in the same functional on a k-mesh, and lined up by the potential at its inner atoms. They are the bulk material's, and lack a thin layer's confinement, though a monolayer's are those of the lone sheet. A crystal's have r²SCAN's shift from spin–orbit coupling, which nothing else has, and a glass's lie in the tails of its bands. No energy has vibrations or temperature.", "known_errors": "Against 10 measured levels of dangling bonds at Si and SiC under SiO₂, HSE06 was 0.58 eV off on average (28% of the gap). That failed our check, as it did no better between like cases than predicting no change. On Si its +1/0 levels were on average 0.31 eV too low (28%), and its 0/−1 levels 0.13 eV too high (12%). On SiC those of a C adatom over a second-layer C, which may not be the measured centre, were 2.01 eV too high (62%). Against 46 measured levels of main-group defects in bulk crystals, placed in the middle of such stacks' channels, HSE06 gave a value for 43, and was 0.13 eV off on average (7% of the gap). That missed our marks, but beat predicting no change between like cases. Against 24 measured levels of transition metals placed likewise, HSE06 was 0.18 eV off on average (13% of the gap). That passed our check. Against 9 measured levels in insulators, which are less surely assigned, HSE06 gave a value for 7, and was 0.54 eV off on average (8% of the insulator's calculated gap), mostly too low. That missed our marks, but beat predicting no change between like cases. Against 36 measured valence offsets at insulators, HSE06 was 0.73 eV off on average (36% of their size), mostly too low. That missed our marks, but beat predicting no change between like cases. HSE06's isotropic hyperfine couplings were a median of 22% from 9 measured ones. That missed our marks, but beat predicting no change between like cases. This stack's HSE06 barrier for holes from MoS₂ into amorphous Al₂O₃, as a mean over its interfaces, is 2.48 eV (75%) under one laboratory's measurement, which was probably on sapphire. A 4×4 k-mesh moved r²SCAN's formation energies of seven defects by up to 0.03 eV (about 1%) in a stack on Si that is 12 Å wide, and a Si vacancy's by 0.18 eV (about 5%) in one of 11 Å. The search for forms had one round unless the method says two, and it can miss a lower one, above all in a glass. After one round, a harder search put some charge over 0.1 eV lower in r²SCAN in 18 of 70 random defects, by 0.55 eV on average (19% of those formation energies) and up to 1.3. After two, a third round did so in 8 of 50 others, by 0.47 eV on average (23% of those formation energies) and up to 1.0. A state with fewer than two unpaired electrons had our DFT code's light search for lower electronic states, and its standard one lowered none of 180 such states. In 139 defects, VASP's r²SCAN levels on the same structures differed by 0.02 eV on average (0.8% of the first layer's HSE06 gap).", "conventions": "Edges, levels and orbitals count from each functional's own valence edge of monolayer MoS₂, where that layer comes nearest to the defect. A formation energy has the Fermi level there, and exchanges atoms with H₂ molecules. Atoms keep their numbers in the clean stack. The near atoms' places count from the defect's centre, with z across the layers. Each is at its periodic image nearest that, so a bond may cross the cell's edge. An IAO charge is an atom's charge in our DFT code's intrinsic atomic orbitals. A distortion leaves out any shift of the whole sheet against the film.", "band_edges_eV": {"HSE06": {"monolayer MoS₂": {"valence": 0.0, "conduction": 2.12}, "amorphous Al₂O₃": {"valence": -1.13, "conduction": 4.31}}, "HISS": {"monolayer MoS₂": {"valence": 0.0, "conduction": 2.14}, "amorphous Al₂O₃": {"valence": -1.66, "conduction": 4.85}}, "TASK": {"monolayer MoS₂": {"valence": 0.0, "conduction": 1.76}, "amorphous Al₂O₃": {"valence": -0.59, "conduction": 5.53}}, "r²SCAN": {"monolayer MoS₂": {"valence": 0.0, "conduction": 1.73}, "amorphous Al₂O₃": {"valence": -0.65, "conduction": 3.64}}}, "lowest held charges as the Fermi level rises through the gap of monolayer MoS₂": {"HSE06": ["+1", "0", "−1"], "HISS": ["+1", "0", "−1"], "TASK": ["+1", "0", "−1"], "r²SCAN": ["+1", "0", "−1"]}, "charge_transition_levels": [{"charges": "+1/0", "eV": {"HSE06": 1.61, "HISS": 1.54, "TASK": 1.56, "r²SCAN": 1.34}, "against monolayer MoS₂": {"in the gap": ["HSE06", "HISS", "TASK", "r²SCAN"]}, "in_HSE06": {"both_charges_can_be_the_lowest": true, "mass_weighted_distortion_angstrom_root_u": 3.6, "note": "The two charges differ in their bonds, so the distortion and any relaxation energy include that rebonding, which may have a barrier.", "from the edges of monolayer MoS₂, eV": {"over_valence": 1.61, "under_conduction": 0.51}, "from the edges of amorphous Al₂O₃, eV": {"over_valence": 2.74, "under_conduction": 2.69}, "at the fixed atoms of charge 0": {"vertical_level_eV": 0.67, "relaxation_energy_eV": 0.94}, "eV in a cell of twice the area": 1.59}}, {"charges": "0/−1", "eV": {"HSE06": 1.8, "HISS": 1.89, "TASK": 1.69, "r²SCAN": 1.53}, "against monolayer MoS₂": {"in the gap": ["HSE06", "HISS", "TASK", "r²SCAN"]}, "in_HSE06": {"both_charges_can_be_the_lowest": true, "mass_weighted_distortion_angstrom_root_u": 4.9, "note": "The two charges differ in their bonds, so the distortion and any relaxation energy include that rebonding, which may have a barrier.", "from the edges of monolayer MoS₂, eV": {"over_valence": 1.8, "under_conduction": 0.32}, "from the edges of amorphous Al₂O₃, eV": {"over_valence": 2.93, "under_conduction": 2.5}, "at the fixed atoms of charge 0": {"vertical_level_eV": 2.04, "relaxation_energy_eV": 0.24}, "at the fixed atoms of charge −1": {"vertical_level_eV": 1.6, "relaxation_energy_eV": 0.21}, "eV in a cell of twice the area": 1.86}}], "U = E(q+1) + E(q−1) − 2E(q), in eV, by q": {"0": {"HSE06": 0.19, "HISS": 0.35, "TASK": 0.13, "r²SCAN": 0.2}}, "charge_states": [{"charge": "+1", "formation_energy_eV": {"HSE06": -0.21, "HISS": -0.17, "r²SCAN": 0.14}, "in_HSE06": {"net_spin_moment_mu_B": 0, "atoms": [{"atom": "H211", "bonds_angstrom": {"S44": 1.355}, "iao_charge": 0.19}], "new_bonds_angstrom": {"S44–H211": 1.35}, "largest_move_of_a_host_atom_angstrom": {"within 5 Å": 0.36, "beyond": 0.27}, "included_correction_for_periodic_images_eV": 0.05, "near_atoms_angstrom": {"S5": [1.01, -0.65, 1.14], "H211": [-0.62, 2.17, -0.13], "S44": [-0.61, 2.14, 1.22], "S34": [-2.21, -0.65, 1.14], "Mo12": [1.03, 1.19, 2.65], "Mo41": [-0.6, -1.52, 2.68], "S14": [2.61, 2.12, 1.12], "S31": [-0.6, -3.36, 1.16], "Mo42": [-2.23, 1.18, 2.67], "O166": [0.54, 0.61, -3.61], "O201": [-2.13, -0.92, -3.23], "Mo9": [2.57, -1.53, 2.73], "Al86": [-0.56, -0.71, -3.98], "H209": [3.21, -2.67, -0.66], "S11": [4.16, -0.63, 1.18], "S4": [0.98, -0.59, 4.22], "S3": [2.56, -3.36, 1.21]}}, "change of HSE06's formation energy in a cell of twice the area, eV": 0.03, "higher_forms_without_the_electronic_search": {"r²SCAN": [{"eV_higher": 0.13, "net_spin_moment_mu_B": 0, "new_bonds_angstrom": {"S5–H211": 1.36}}, {"eV_higher": 0.49, "net_spin_moment_mu_B": 0, "new_bonds_angstrom": {"S37–H211": 1.42, "Mo42–H211": 2.02}}, {"eV_higher": 0.52, "net_spin_moment_mu_B": 0, "new_bonds_angstrom": {"Mo12–H211": 1.97, "S44–H211": 1.43}}]}}, {"charge": "0", "formation_energy_eV": {"HSE06": 1.4, "HISS": 1.38, "r²SCAN": 1.48}, "in_HSE06": {"net_spin_moment_mu_B": 1, "atoms": [{"atom": "H211", "bonds_angstrom": {"S5": 1.374}, "iao_charge": 0.1}, {"atom": "Mo9", "bonds_angstrom": {"S4": 2.349, "S10": 2.362, "S2": 2.367, "S3": 2.381, "S11": 2.392, "S5": 2.753}, "iao_charge": 0.41, "iao_charge_in_the_clean_stack": 0.41}], "new_bonds_angstrom": {"S5–H211": 1.37}, "largest_move_of_a_host_atom_angstrom": {"within 5 Å": 0.28, "beyond": 0.09}, "hirshfeld_spins": {"Mo9": 0.7, "S5": 0.1}, "hyperfine_couplings_MHz": [{"atom": "H211", "isotope": "H-1", "isotropic": 193.5, "principal_values": [192.5, 192.8, 195.2]}, {"atom": "S5", "isotope": "S-33", "isotropic": 128.4, "principal_values": [117.8, 129.8, 137.5]}, {"atom": "Mo9", "isotope": "Mo-95", "isotropic": 43.5, "principal_values": [7.2, 37.9, 85.3]}, {"atom": "Mo1", "isotope": "Mo-95", "isotropic": -5.3, "principal_values": [-9.0, -5.0, -2.0]}], "localised_orbitals": [{"eV": 0.56, "spin": "up", "filling": 1.0, "share_on_the_near_atoms": 0.74, "largest_shares": {"Mo9": 0.37, "S5": 0.1, "H211": 0.07}}], "included_correction_for_periodic_images_eV": 0.0, "near_atoms_angstrom": {"H211": [0.0, 0.0, 0.0], "S5": [0.85, -0.5, 0.96], "S44": [-0.65, 2.21, 1.14], "S34": [-2.25, -0.57, 1.14], "Mo12": [0.96, 1.28, 2.63], "Mo41": [-0.63, -1.48, 2.64], "S14": [2.58, 2.18, 1.12], "S31": [-0.62, -3.34, 1.14], "Mo42": [-2.21, 1.26, 2.68], "O166": [0.53, 0.6, -3.61], "O201": [-2.13, -0.93, -3.23], "Al86": [-0.56, -0.72, -3.99], "Mo9": [2.61, -1.5, 2.82], "H209": [3.24, -2.68, -0.62], "S4": [0.95, -0.54, 4.17], "S3": [2.55, -3.29, 1.24], "S11": [4.13, -0.59, 1.21], "S2": [2.56, -3.36, 4.28], "S10": [4.18, -0.54, 4.29]}}, "change of HSE06's formation energy in a cell of twice the area, eV": 0.0, "higher_forms_without_the_electronic_search": {"r²SCAN": [{"eV_higher": 0.32, "net_spin_moment_mu_B": 1, "new_bonds_angstrom": {"S37–H211": 1.35}}, {"eV_higher": 0.39, "net_spin_moment_mu_B": 1, "new_bonds_angstrom": {"S44–H211": 1.36}}]}}, {"charge": "−1", "formation_energy_eV": {"HSE06": 3.2, "HISS": 3.27, "r²SCAN": 3.01}, "in_HSE06": {"net_spin_moment_mu_B": 0, "atoms": [{"atom": "H211", "bonds_angstrom": {"S5": 1.39}, "iao_charge": 0.03}], "new_bonds_angstrom": {"S5–H211": 1.39, "Al58–O141": 2.14, "Al99–O135": 2.1}, "largest_move_of_a_host_atom_angstrom": {"within 5 Å": 0.42, "beyond": 0.48}, "localised_orbitals": [{"eV": 1.54, "spin": "both", "filling": 1.0, "share_on_the_near_atoms": 0.69, "largest_shares": {"Mo9": 0.39, "S5": 0.07, "H211": 0.06}}], "included_correction_for_periodic_images_eV": -0.01, "near_atoms_angstrom": {"H211": [-0.14, 0.13, -0.01], "S5": [0.82, -0.42, 0.84], "S34": [-2.23, -0.51, 1.11], "S44": [-0.63, 2.26, 1.12], "Mo41": [-0.59, -1.4, 2.6], "Mo12": [0.97, 1.3, 2.59], "S31": [-0.58, -3.29, 1.13], "S14": [2.61, 2.22, 1.12], "Mo42": [-2.19, 1.31, 2.66], "O166": [0.51, 0.6, -3.6], "O201": [-2.17, -0.96, -3.22], "Al86": [-0.6, -0.72, -3.96], "Mo9": [2.63, -1.45, 2.87], "H209": [3.22, -2.74, -0.59], "S3": [2.57, -3.19, 1.26], "S4": [0.95, -0.48, 4.18], "S11": [4.12, -0.55, 1.22]}}, "change of HSE06's formation energy in a cell of twice the area, eV": 0.06, "higher_forms_without_the_electronic_search": {"HSE06": [{"eV_higher": 0.05, "net_spin_moment_mu_B": 0, "new_bonds_angstrom": {"S44–H211": 1.39, "Al99–O135": 2.11}}], "r²SCAN": [{"eV_higher": 0.06, "net_spin_moment_mu_B": 0, "new_bonds_angstrom": {"S44–H211": 1.41, "Al58–O141": 2.14}}, {"eV_higher": 0.57, "net_spin_moment_mu_B": 0, "new_bonds_angstrom": {"S37–H211": 1.34}, "broken_bonds_angstrom": {"S37–Mo42": 3.21}}, {"eV_higher": 0.61, "net_spin_moment_mu_B": 0, "new_bonds_angstrom": {"S34–H211": 1.34}, "broken_bonds_angstrom": {"S34–Mo42": 3.24}}]}}], "agreement_of_the_functionals": {"formation_energies_of_one_sign": "2 of 3"}, "run_times": ["r²SCAN relaxation in our DFT code (210 atoms): 71 s on 16 vCPUs (AMD EPYC).", "search of the defect's forms with the learned potential PET-MAD, 2 runs (211 atoms): 212 to 232 s each on 16 vCPUs (Intel Xeon).", "r²SCAN single point with a search for lower states in our DFT code (210 atoms): 210 s on 16 vCPUs (AMD EPYC).", "r²SCAN rough single points on the proposed forms in our DFT code, 8 runs (211 atoms): 26 to 104 s each on 16 vCPUs (AMD EPYC, AMD EPYC 9755, Intel Xeon).", "r²SCAN relaxation in our DFT code, 26 runs (210 to 211 atoms): 12 to 27 s each on one H100.", "relaxations with a learned potential, and not DFT, 6 runs (211 atoms): 6 to 15 s each on one shared H100.", "r²SCAN single point with a search for lower states in our DFT code, 3 runs (211 atoms): 15 to 19 s each on one H100.", "HSE06 relaxation in our DFT code (210 atoms): 489 s on 16 vCPUs (AMD EPYC).", "HSE06 single point with a search for lower states in our DFT code (210 atoms): 40 s on one H200.", "HSE06 relaxation in our DFT code, 7 runs (211 to 421 atoms): 20 to 57 s each on one H100.", "HSE06 single point with a search for lower states in our DFT code, 6 runs (211 atoms): 33 to 50 s each on one H100.", "HISS single point with a search for lower states in our DFT code, 3 runs (211 atoms): 56 to 78 s each on one H100.", "HISS single point with a search for lower states in our DFT code (210 atoms): 93 s on one H200.", "TASK single point with a search for lower states in our DFT code, 3 runs (211 atoms): 14 to 18 s each on one H100.", "TASK single point with a search for lower states in our DFT code (210 atoms): 315 s on 16 vCPUs (AMD EPYC).", "HSE06 relaxation in our DFT code (420 atoms): 94 s on one H200."]}